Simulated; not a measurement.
{"formula": "CaBi6V4O20", "space_group": "P-1", "property": "Seebeck coefficient against doping and temperature", "of": {"carriers": "electrons"}, "method": {"name": "Boltzmann equation at a constant relaxation time, on HSE06's bands with spin–orbit coupling, as our own script fitted them to its levels and r²SCAN's", "program": "The DFT code and BoltzTraP2 26.3.1", "known_error": "In our only tests with gaps over 1 eV in r²SCAN, on three oxides and TiCoSb, whose gaps reach 2.2 eV, it fell short of all 14 measured coefficients, typically by a third. Our checks add no k-points between the lines that a note describes, so a value can occasionally be off by several times what they show, above all where many bands cross near an edge, as in a supercell."}, "notes": ["Each mass is that of one parabolic band with as many electrons and the same conductivity or Seebeck coefficient.", "The values without an axis are for grains of all orientations side by side. In so low a symmetry the axes are the conductivity's principal ones, which are found anew at each doping and temperature.", "While one sign of carrier conducts, the coefficient depends on how the relaxation time changes with energy, and not on its length. The second set of values has scattering in proportion to the density of states, which in doped crystals missed measurements by more, nearly always falling short, and sometimes had the wrong sign.", "The highest power factor is sought among the dopings of 10¹⁷ to 10²¹ per cm³ that give the coefficient the carriers' own sign, and leave the Fermi level within 0.5 eV of the gap.", "Doping only moves the Fermi level in the static crystal's bands, which is crude at 10²¹ per cm³. Phonon drag and polarons are left out, and whether the crystal can be so doped or so heated isn't calculated.", "The remaining notes are on the crystal's structure and ground state.", "With spin–orbit coupling a gap in r²SCAN is usually too narrow, so it needn't be nearer the real one than the gap without."], "caution": "Some of these results are doubtful; see the notes after them.", "structure": {"cell": {"a": 7.069, "b": 7.882, "c": 9.441, "alpha": 106.35, "beta": 94.35, "gamma": 112.91}, "sites": [["Ca", "1a", 0, 0, 0], ["Bi", "2i", 0.1975, 0.7113, 0.6714], ["Bi", "2i", 0.3491, 0.1334, 0.5214], ["Bi", "2i", 0.4205, 0.7896, 0.0699], ["V", "2i", 0.0553, 0.2704, 0.7635], ["V", "2i", 0.3363, 0.3845, 0.2543], ["O", "2i", 0.0611, 0.8052, 0.4214], ["O", "2i", 0.0961, 0.2243, 0.2652], ["O", "2i", 0.1181, 0.8355, 0.1341], ["O", "2i", 0.1653, 0.5232, 0.8351], ["O", "2i", 0.2462, 0.1882, 0.7595], ["O", "2i", 0.3366, 0.9094, 0.8939], ["O", "2i", 0.3449, 0.2925, 0.0697], ["O", "2i", 0.3565, 0.6188, 0.3082], ["O", "2i", 0.4488, 0.9651, 0.6286], ["O", "2i", 0.4675, 0.6226, 0.6332]], "relaxed_in": "r²SCAN", "starting_structure": "a calculated one from the Materials Cloud three-dimensional crystals database, as copied in the data set Massive Atomic Diversity"}, "values": {"net_doping_per_cm3": [1e+18, 1e+19, 1e+20, 1e+21], "seebeck_coefficient_microvolt_per_K": {"300 K": [-697, -498, -300, -96], "600 K": [-740, -541, -342, -141], "900 K": [-771, -572, -374, -175]}, "seebeck_coefficient_with_scattering_by_density_of_states_microvolt_per_K": {"300 K": [-673, -475, -278, -91], "600 K": [-747, -549, -351, -160], "900 K": [-785, -587, -389, -193]}, "seebeck_coefficient_by_axis_microvolt_per_K": {"best conducting": {"300 K": [-690, -491, -293, -91], "600 K": [-727, -528, -329, -122], "900 K": [-751, -552, -354, -151]}, "second": {"300 K": [-696, -498, -300, -100], "600 K": [-753, -555, -356, -161], "900 K": [-790, -591, -393, -197]}, "third": {"300 K": [-715, -516, -317, -104], "600 K": [-751, -552, -353, -152], "900 K": [-782, -584, -385, -187]}}, "conductivity_over_relaxation_time_1e18_per_ohm_m_s": {"300 K": [0.0052, 0.051, 0.5, 3.8], "600 K": [0.003, 0.03, 0.3, 2.4], "900 K": [0.0022, 0.022, 0.22, 1.9]}, "conductivity_over_relaxation_time_by_axis_1e18_per_ohm_m_s": {"best conducting": {"300 K": [0.008, 0.08, 0.78, 5.7], "600 K": [0.0044, 0.044, 0.43, 3.4], "900 K": [0.003, 0.03, 0.29, 2.5]}, "second": {"300 K": [0.0043, 0.043, 0.42, 3.2], "600 K": [0.0027, 0.027, 0.26, 2.2], "900 K": [0.0021, 0.021, 0.21, 1.9]}, "third": {"300 K": [0.0031, 0.031, 0.31, 2.5], "600 K": [0.002, 0.02, 0.2, 1.7], "900 K": [0.0016, 0.016, 0.16, 1.4]}}, "fermi_level_above_the_conduction_band_bottom_eV": {"300 K": [-0.16, -0.1, -0.04, 0.03], "600 K": [-0.37, -0.25, -0.13, 0.0], "900 K": [-0.59, -0.42, -0.23, -0.04]}, "conductivity_mass_in_electron_masses": {"300 K": [5.5, 5.5, 5.6, 7.4], "600 K": [9.3, 9.3, 9.5, 12], "900 K": [13, 13, 13, 15]}, "seebeck_mass_in_electron_masses": {"300 K": [4.8, 4.8, 4.7, 3.4], "600 K": [3.4, 3.4, 3.3, 2.8], "900 K": [2.9, 2.8, 2.8, 2.6]}, "highest_power_factor_over_relaxation_time_1e10_W_per_m_K2_s": {"300 K": 5.9, "600 K": 5.6, "900 K": 6.0}, "doping_at_that_power_factor_per_cm3": {"300 K": 3e+20, "600 K": 5e+20, "900 K": 8e+20}, "seebeck_coefficient_at_that_power_factor_microvolt_per_K": {"300 K": -196, "600 K": -198, "900 K": -195}, "gap_of_these_bands_eV": 3.76}, "ground_state": {"method": "r²SCAN", "program": "dft", "energy_above_hull_meV_per_atom": 0, "magnetic_order": "none"}, "notes_on_the_results": {"notes": ["The electrons are so heavy that they may hop rather than move in bands, which the calculation assumes.", "The bands are r²SCAN's, corrected by a fit to HSE06's own levels at 37 k-points. Near the edges the fit misses a point that is left out of it by about 3 meV, on average.", "The bands have a gap of 3.76 eV, against a gap of 2.94 eV in r²SCAN with spin–orbit coupling.", "Within 0.3 eV of their bottom, the conduction bands have minima at a point near k = (0.03, 0.23, −0.58) (2 valleys) and at a point near k = (0, 0.35, −0.27) (2 valleys, 0.13 eV higher). Here k is in the reciprocal axes of the conventional cell. Valleys with a barrier of under 15 meV between them count as one. Where two bands cross, the interpolation can make the crossing look like a valley.", "The sums count the calculated bands' states within 1.2 eV of the band edges, with BoltzTraP2's limit on the Fermi function's argument (fd._FD_XMAX) set to 60. For the second set, our script finds the mean squared velocity at each energy in bins of 0.005 meV, on up to eight randomly shifted k-meshes.", "BoltzTraP2 interpolated the bands from 1,163 k-points that symmetry leaves distinct, and misses further points near the edges by about 1 meV. The crystal's lattice planes lie up to 8.9 Å apart, so each k-point near a band edge was put on a line of 16 across the zone, at right angles to those planes. As a check, the sums were repeated with lines of half as many, and with a Fourier series that is smoother from one line to the next, each time with other random shifts. That changes the given tables of Seebeck coefficients and conductivities by 1% or less, with a coefficient's size taken as at least 86 μV/K and at most 500.", "The remaining notes are on the crystal's structure and ground state.", "The ground state's band edges weren't searched for again with spin–orbit coupling, so its gap with that may be too wide.", "Without spin–orbit coupling, a wide gap in r²SCAN of an oxide of Bi is typically within about 10% of the measured edge of absorption."]}, "run_times": {"this_property": ["r²SCAN+SOC single point with band energies, 7 runs (31 atoms, 24 k-points): from 29 s (bands at 7 k-points) to 2.7 min (bands at 44 k-points) on 16 vCPUs (Intel Xeon), summing to 13 min.", "Gaussian-process model of a hybrid's correction to the bands, 3 runs: 1 to 2 s each on 4 vCPUs (AMD EPYC), summing to 5 s.", "HSE06+SOC single point with band energies, 5 runs (31 atoms, 12 k-points, bands at 6 k-points, light settings): 2.7 to 5.3 min each on 32 vCPUs (Intel Xeon), summing to 18 min.", "r²SCAN+SOC single point with band energies, 18 runs (31 atoms, 24 k-points): from 75 s to 9.0 min (both of those: bands at 55 k-points) on 16 vCPUs (Intel Xeon), summing to 59 min.", "BoltzTraP2, band interpolation and Boltzmann transport, 3 runs (31 atoms, 19 bands): from 12 s (583 irreducible k-points) to 22 s (1,163 irreducible k-points) on 4 vCPUs (Intel Xeon), summing to 49 s.", "BoltzTraP2, band interpolation and search for valleys (31 atoms, 19 bands, 172 irreducible k-points): 3 s on 4 vCPUs (Intel Xeon).", "Together these used 29 vCPU-hours."]}}